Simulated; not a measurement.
{"formula": "Cr2GaC", "space_group": "P6_3/mmc", "property": "relaxed structure and ground state", "method": {"name": "optB88-vdW", "program": "VASP 6.6.1", "in_general": "The crystal is relaxed with density functional theory in VASP, a plane-wave PAW code, using optB88-vdW, a nonlocal van der Waals functional, with spin. DFT starts from a learned potential's guess (PET-MAD or PET-OMat) where that lies near the starting structure, and from the starting structure too where the guess goes far. A few collinear magnetic orders are tried wherever a moment survives, and the relaxation keeps the starting symmetry unless such an order lowers it. All this is at 0 K, for perfectly ordered crystals, without zero-point energy, spin–orbit coupling or a Hubbard U. VASP gives the energies, forces and stresses, and our own optimiser moves the atoms and the cell, with the stress corrected for the finite cutoff.", "caveats": ["This functional's exchange is a GGA's, which makes a magnetic insulator's gap far too narrow, or closes it. In our test rev-vdW-DF2 gave NiCl₂ 1.0 eV, where HSE06 gave 4.2."]}, "notes": ["This functional's exchange is a GGA's, which makes a magnetic insulator's gap far too narrow, or closes it. In our test rev-vdW-DF2 gave NiCl₂ 1.0 eV, where HSE06 gave 4.2."], "structure": {"cell": {"a": 2.885, "c": 12.461}, "sites": [["Cr", "4f", "1/3", "2/3", 0.585], ["Ga", "2c", "1/3", "2/3", 0.25], ["C", "2a", 0, 0, 0]], "relaxed_in": "optB88-vdW", "starting_structure": "a calculated one from the Materials Project", "before_relaxation": {"space_group": "P6_3/mmc", "cell": {"a": 2.843, "c": 12.421}, "sites": [["Cr", "4f", "1/3", "2/3", 0.5855], ["Ga", "2c", "1/3", "2/3", 0.25], ["C", "2a", 0, 0, 0]]}}, "values": {"volume_Å3_per_atom": 11.23, "density_g_per_cm3": 6.87, "formation_energy_eV_per_atom": -0.139, "band_gap_eV": 0.0, "magnetic_order": "antiferromagnetic", "net_spin_moment_μB_per_formula_unit": 0.0, "largest_atomic_spin_moment_μB": 0.64}, "notes_on_the_results": {"notes": ["Relaxed Cr₂GaC: space group P6_3/mmc, 8 atoms in the primitive cell, 11.23 Å³ per atom, 6.87 g/cm³", "Neighbours: Cr has 3 C at 1.97 Å, 3 Ga at 2.65 Å and 9 Cr (3 at 2.69 and 6 at 2.89 Å). Ga has 6 Cr at 2.65 Å and 6 Ga at 2.89 Å [anticuboctahedron]. C has 6 Cr at 1.97 Å [CCr₆ octahedron, angles 86 to 94°].", "Formation energy: −0.139 eV per atom, from antiferromagnetic bcc Cr (space group Im-3m), α-Ga (space group Cmce) and graphite (space group P6_3/mmc).", "Magnetism: antiferromagnetic, with no net moment. Spins are opposed in 2/3 of the Cr–Cr pairs at 2.69 Å and in 2/3 at 2.89 Å. The spins form alternating (110) layers, 1.4 Å apart. The moments within atomic spheres, whose radii are about 0.4 of each atom's shortest bond and so grow with it, are Cr ±0.64 μB. DFT often gives a metal weak moments that the real one lacks, so these may not be real.", "This is the lowest state found from 16 collinear starts. On the structure relaxed from parallel spins, rougher runs with fewer k-points give the states these energies in meV per Cr, by the share of Cr–Cr pairs that are opposed: this order (2/3 at 2.69 Å), −7.9; 1/3 at 2.69 Å (0.3 μB on Cr), −1.4; no moments, 0. With each relaxed and with the full k-points, this state lies 9.0 meV per Cr below the state without moments.", "Band gap (optB88-vdW): none, so it is a metal. The density of states at the Fermi level, averaged over about 0.1 eV, is 0.77 per eV per atom."]}, "run_times": {"this_calculation": ["VASP, optB88-vdW single point, 15 runs (8 atoms): from 38 s (363 k-points, light settings) to 6.2 min (363 k-points, spin-polarised, light settings) on 16 vCPUs, summing to 25 min.", "VASP, optB88-vdW single point, 7 runs (16 atoms, spin-polarised): from 3.2 min (216 k-points, light settings) to 5.9 min (162 k-points, light settings) on 32 vCPUs, summing to 33 min.", "The learned potential PET-OMat, finite-difference Hessian to precondition DFT's relaxation, 10 runs: from 12 s (8 atoms) to 16 s (16 atoms) on 4 vCPUs (AMD EPYC), summing to 2.4 min.", "VASP, optB88-vdW relaxation, 7 runs (8 atoms): from 78 s (300 k-points, 3 steps) to 11 min (300 k-points, spin-polarised, 6 steps) on 16 vCPUs, summing to 41 min.", "VASP, optB88-vdW relaxation, 3 runs (16 atoms, spin-polarised): from 7.2 min (108 k-points, 3 steps) to 18 min (100 k-points, 7 steps) on 32 vCPUs (Intel Xeon), summing to 39 min.", "VASP, optB88-vdW single point with band energies (16 atoms, 294 k-points, bands at 142 k-points, spin-polarised): 12 min on 32 vCPUs (Intel Xeon).", "Together these used 62 vCPU-hours."]}}